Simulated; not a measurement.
{"formula": "Zn2Sn3O8", "space_group": "P6_3mc", "property": "large polarons", "method": {"name": "r²SCAN, by Fröhlich's model and Feynman's solution of it, from the band masses, the Born charges and the vibrations at Γ", "program": "dft", "known_error": "In our tests on six simple semiconductors and halides, the electrons' coupling lay within 20% of the value that follows from measurements in five (listed by Devreese, arXiv:cond-mat/0004497) and was half of it in CuCl (whose measured phonon we took from memory), and holes, edges of d or f bands and compounds of Pb, Bi or Po weren't tested."}, "notes": ["Spin–orbit coupling is left out. Where an edge is made of the levels of Sn, other than s levels, it can change that carrier's mass severalfold, and the other values change with the mass.", "Masses are in electron masses, at the polar phonons' energy from each band edge, and α is the Fröhlich coupling. The model leaves out short-range forces, which can trap a carrier whatever its α.", "The remaining notes are on the crystal's structure and ground state.", "The gap of an oxide of Zn, Cd, In or tetravalent Sn in r²SCAN is often half the real one."], "caution": "Some of these results are doubtful; see the notes after them.", "values": {"electron_frohlich_coupling": 1.18, "electron_polaron_binding_meV": 76, "electron_polaron_mass_m_e": 0.31, "hole_frohlich_coupling": null, "hole_polaron_binding_meV": null, "hole_polaron_mass_m_e": null, "mean_longitudinal_polar_phonon_meV": 64}, "structure": {"cell": {"a": 6.249, "c": 9.31}, "sites": [["Zn", "2b", "1/3", "2/3", 0], ["Zn", "2b", "1/3", "2/3", 0.3648], ["Sn", "6c", 0.1641, 0.8359, 0.6609], ["O", "2a", 0, 0, 0.0473], ["O", "2b", "1/3", "2/3", 0.7789], ["O", "6c", 0.1661, 0.8339, 0.267], ["O", "6c", 0.484, 0.516, 0.5357]], "relaxed_in": "r²SCAN", "starting_structure": "a calculated one from the Materials Project"}, "ground_state": {"method": "r²SCAN", "program": "dft", "energy_above_hull_meV_per_atom": 84, "magnetic_order": "none"}, "notes_on_the_results": {"notes": ["ε∞ is 4.00 and ε₀ is 10.8, and 1/ε∞ − 1/ε₀, as a mean over directions, is 0.158. The longitudinal polar modes that screen most lie between 26 and 82 meV. One mean stands for them only roughly.", "Electrons, at Γ: the conductivity mass is 0.25, and α uses ⟨√m⟩² = 0.25. Summed over the polar modes, α is 1.18, and with a mean phonon of 64 meV the length √(ħ/2mω) is 15.5 Å. The polaron is bound by 76.3 meV, and its mass is 0.31.", "Holes, at M: the conductivity mass is 4.3, and α uses ⟨√m⟩² = 9.2. Summed over the polar modes, α is 7.18, and with a mean phonon of 64 meV the length √(ħ/2mω) is 2.6 Å. The polaron is bound by 533 meV, and its mass is 250. With the band's anisotropy, the coupling is taken to add to the polaron's mass as α = 8.87 would in a round band. By direction and band, the masses run from about 1.9 to 20 or more, so one mass stands for them only roughly. The polaron's binding and mass are unsure, since so strongly coupled a carrier may well trap itself and hop, which a large polaron's model doesn't describe. None of these numbers for the holes counts as a value, since in r²SCAN another valley at H, or a flat stretch of the band, lies within 0.05 eV of their edge, and the model leaves that out.", "The remaining notes are on the crystal's structure and ground state.", "Learned potentials relaxed some other structures of this formula and put them higher, and DFT didn't calculate them, so one may still be lower."]}, "run_times": {"this_property": ["r²SCAN DFPT Γ-point phonons, permittivity and Born charges with their ground state (26 atoms, 75 k-points, further k-points of its own for the field's response): 84 s on 16 vCPUs (AMD EPYC).", "r²SCAN single point with band energies, 2 runs (26 atoms, 48 k-points): 9 s (bands at 49 k-points) and 13 s (bands at 42 k-points) on 16 vCPUs (AMD EPYC).", "r²SCAN single point with band energies, 2 runs (26 atoms, 48 k-points, bands at 15 k-points): 27 to 41 s each on 4 vCPUs (Intel Xeon).", "Together these used 33 vCPU-minutes."]}}